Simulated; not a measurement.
{"formula": "Zn2NBr", "space_group": "Pna2_1", "property": "large polarons", "method": {"name": "r²SCAN, by Fröhlich's model and Feynman's solution of it, from the band masses, the Born charges and the vibrations at Γ", "program": "dft", "known_error": "In our tests on six simple semiconductors and halides, the electrons' coupling lay within 20% of the value that follows from measurements in five (listed by Devreese, arXiv:cond-mat/0004497) and was half of it in CuCl (whose measured phonon we took from memory), and holes, edges of d or f bands and compounds of Pb, Bi or Po weren't tested."}, "notes": ["Spin–orbit coupling is left out. Where an edge is made of the levels of Br, other than s levels, it can change that carrier's mass severalfold, and the other values change with the mass.", "Masses are in electron masses, at the polar phonons' energy from each band edge, and α is the Fröhlich coupling. The model leaves out short-range forces, which can trap a carrier whatever its α.", "The remaining notes are on the crystal's structure and ground state.", "The gap in r²SCAN is typically 20 to 30% too narrow, by our tests."], "caution": "Some of these results are doubtful; see the notes after them.", "structure": {"cell": {"a": 6.207, "b": 7.639, "c": 6.087}, "sites": [["Zn", "4a", 0.0076, 0.0118, 0], ["Zn", "4a", 0.1252, 0.6789, 0.2236], ["N", "4a", 0.0726, 0.1275, 0.7384], ["Br", "4a", 0.0845, 0.6156, 0.7423]], "relaxed_in": "r²SCAN", "starting_structure": "a calculated one from the Materials Project"}, "values": {"electron_frohlich_coupling": 2.08, "electron_polaron_binding_meV": 42, "electron_polaron_mass_m_e": 0.35, "hole_frohlich_coupling": 5.92, "hole_polaron_binding_meV": null, "hole_polaron_mass_m_e": null, "mean_longitudinal_polar_phonon_meV": 20}, "ground_state": {"method": "r²SCAN", "program": "dft", "energy_above_hull_meV_per_atom": 0, "magnetic_order": "none"}, "notes_on_the_results": {"notes": ["ε∞ is 4.84 and ε₀ is 20.8, and 1/ε∞ − 1/ε₀, as a mean over directions, is 0.151. The longitudinal polar modes that screen most lie between 9 and 87 meV. One mean stands for them only roughly.", "Electrons, at Γ: the conductivity mass is 0.24, and α uses ⟨√m⟩² = 0.24. Summed over the polar modes, α is 2.08, and with a mean phonon of 20 meV the length √(ħ/2mω) is 28.8 Å. The polaron is bound by 41.8 meV, and its mass is 0.35.", "Holes, at Γ: the conductivity mass is 1.4, and α uses ⟨√m⟩² = 1.8. Summed over the polar modes, α is 5.92, and with a mean phonon of 19 meV the length √(ħ/2mω) is 10.6 Å. The polaron is bound by 127 meV, and its mass is 21. With the band's anisotropy, the coupling adds to the polaron's mass, to first order, as α = 8.94 would in a round band. By direction and band, the masses run from about 0.38 to 11 or more, so one mass stands for them only roughly. The polaron's binding and mass count as no value, since so strongly coupled a carrier may well trap itself and hop, which a large polaron's model doesn't describe. The conductivity mass and the polaron's mass are unsure, since they depend on how the band is interpolated and averaged between the calculated directions. At 0.52 Å⁻¹ from this edge the band is still within 0.04 eV of it, where even the heaviest fitted mass would put it 0.10 eV away. So the band is flatter along that way than the model takes it to be, or has another valley there, and these carriers' values are rough.", "Each band within 0.12 eV of an edge is calculated out to 0.4 Å⁻¹ from it, and interpolated smoothly between the calculated directions. The conductivity mass is from the carriers' mean squared speed in those bands, by Boltzmann's weights. Their kT is set to two fifths of the phonons' energy, so that a parabolic band's current would be carried at that energy.", "For the coupling and the range of masses, a band is taken as a parabola in each direction, which understates α and the polaron's mass where it flattens further out. Where it doesn't reach the phonons' energy, the parabola is fitted where it comes nearest to that, and is rough. In the coupling, a split-off band counts by its Boltzmann factor at 300 K, or is left out if it's over 0.04 eV away and flat in some direction. A polaron's mass is the conductivity mass times the factor that Feynman's whole solution gives for the ellipsoid that best fits its band.", "The lowest vibration at Γ, at 12 cm⁻¹, is too near zero to tell whether the crystal would distort."]}, "run_times": {"this_property": ["r²SCAN DFPT Γ-point phonons, permittivity and Born charges with their ground state (16 atoms, 54 k-points, further k-points of its own for the field's response): 52 s on 16 vCPUs (AMD EPYC).", "r²SCAN DFPT Γ-point phonons with their ground state (16 atoms, 200 k-points): 1.7 min on 16 vCPUs (AMD EPYC).", "r²SCAN single point with band energies (16 atoms, 36 k-points, bands at 56 k-points): 12 s on 16 vCPUs (AMD EPYC).", "Together these used 45 vCPU-minutes."]}}